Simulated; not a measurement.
{"formula": "BaCa2SbAs", "space_group": "P4mm", "property": "refractive index and optical absorption", "method": {"name": "r²SCAN+rVV10 by independent particles, moved to HSE06's gap, without excitons, local fields, phonons or spin–orbit coupling", "program": "dft", "known_error": "In our tests on 54 crystals with direct gaps over 1.2 eV, it missed the refractive index measured below the gap by 3% on average, while Abbe numbers were about a quarter too high, and absorption near the edge was often only half the measured."}, "notes": ["If p, d or f levels of Sb form a band edge, spin–orbit coupling mixes them, which can shrink the spread between polarisations.", "The onsets share the error of HSE06's gap. In our tests on 150 semiconductors to which it gave 1 to 4 eV, HSE06 missed the measured gap by 0.3 eV on average, and was up to about 1 eV too narrow in ionic ones.", "The remaining notes are on the crystal's structure and ground state.", "The gap in r²SCAN+rVV10 is typically 20 to 30% too narrow, by our tests."], "caution": "Some of these results are doubtful; see the notes after them.", "values": {"refractive_index_at_long_wavelengths": 2.54, "electronic_permittivity": 6.46, "refractive_index_at_589_nm": 2.99, "refractive_index_at_589_nm_by_polarisation": {"across c": 2.99, "along c": 2.98}, "birefringence_at_long_wavelengths": 0.014, "birefringence_at_589_nm": 0.015, "abbe_number": null, "onset_of_direct_absorption_at_1_per_μm_eV": 2.4, "onset_above_band_gap_eV": 0.23, "onset_of_direct_absorption_at_10_per_μm_eV": 2.66, "direct_absorption_at_589_nm_per_μm": 0, "efficiency_of_an_ideal_solar_cell_0.5_μm_thick_by_direct_absorption_percent": 12.7}, "structure": {"cell": {"a": 5.236, "c": 7.182}, "sites": [["Ba", "1a", 0, 0, 0], ["Ca", "2c", 0.5, 0, 0.4251], ["Sb", "1b", 0.5, 0.5, 0.1577], ["As", "1a", 0, 0, 0.5668]], "relaxed_in": "r²SCAN+rVV10", "starting_structure": "a calculated one from the Alexandria database"}, "ground_state": {"method": "r²SCAN+rVV10", "program": "dft", "energy_above_hull_meV_per_atom": 120, "magnetic_order": "none"}, "notes_on_the_results": {"notes": ["Every transition is moved up by 0.31 eV, which makes the least direct gap 2.39 eV, as in HSE06. The band gap in HSE06 is 2.17 eV, and without phonons nothing is absorbed between the two.", "The transition across r²SCAN+rVV10's least direct gap, at Γ, is allowed: its Kane energy 2|p|²/m is 1.9 eV, as a mean over polarisations (2.9 across c and 0.00 along c). That is summed over the 2 transitions within about 0.03 eV of the lowest.", "Some polarisation reaches 1 per μm at 2.39 eV, and at 2.59 eV all of them do, a spread of 0.20 eV. By axis, it is first reached at 2.39 eV across c and 2.59 eV along c.", "Up to 9 eV, the mean ε₂, smoothed, has a peak of 12 at 3.7 eV.", "The mean index rises by 0.6732 from 656 to 486 nm, for an Abbe number of 3.0, which doesn't count, since the crystal absorbs at or near those wavelengths.", "Sunlight (AM1.5G) offers 11.2 mA/cm² above the band gap of 2.17 eV, of which a film 500 nm thick on a mirror, with no reflection at its front, absorbs 7.4. With only the radiative loss of a perfect absorber with that gap, a film's efficiency would be 12.7%.", "Spin–orbit coupling, which is left out, narrows the least direct gap by 0.17 eV, and may move the onsets by as much."]}, "run_times": {"this_property": ["HSE06 single point with band energies (5 atoms, 54 k-points, bands at 4 k-points): 38 s on 16 vCPUs (Intel Xeon).", "r²SCAN+rVV10 single point with independent-particle optics, 2 runs (5 atoms, 96 k-points): 9 s (1 k-point for the optics, 27 empty bands) and 74 s (49 empty bands) on 4 vCPUs (AMD EPYC).", "Together these used 16 vCPU-minutes."]}}